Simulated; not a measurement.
{"film": "amorphous In–Zn oxide (In:Zn = 2:1)", "defect": "an oxygen vacancy", "method": "Plane-wave PAW DFT in VASP 6.6.1, with the potentials In_d, Ga_d_GW, Zn, O and H, at 450 eV, in a periodic amorphous cell of about 72 metal atoms, made self-consistent at the one k-point (¼, ¼, ¼). Each run begins with a rough one in PBEsol, which in a charged cell gives a BRMIX warning, as it starts from neutral atoms. Every run is a single point at a structure that r²SCAN relaxed in our DFT code, in a cell that a learned potential had quenched. A defect's structure is a minimum from a search about one site. It needn't be the lowest there, nor its charge the stable one. The cell has one defect for about 100 O, and a uniform background cancels any charge. Its O are matched to the perfect film's by the least movement, which also names any vacant site, and a distance from the defect is from the nearest of that site and its H. r²SCAN and LAK are meta-GGAs, and HSE06 is a screened hybrid. A shift is a core electron's binding energy, as XPS sees it, less its element's mean in the perfect cell. An initial-state shift has no hole, and is that of the depth of r²SCAN's 1s level, for the metals too. A shift with the hole comes from the cost in total energy of taking an electron from one atom's O 1s, In 3d, Ga 2p or Zn 2p shell and out of the cell, while the valence electrons relax, without spin, and the atoms and the other core electrons are held. That cost less the 1s level's depth is set against its mean over eight O, or two atoms of that metal, drawn at random from the perfect cell, and the difference is added to the initial-state shift. A defect's cell is aligned with the perfect one on the levels of the half of the atoms that lie furthest from the defect. The atoms described are any hydroxyl's O, the nearest metal to any H on metal and, where electrons are trapped, the nearby metal or pair of metals whose spheres gain most s electrons in r²SCAN. Beside an H, those must also match the metals that hold the electrons in our DFT code. If that leaves no O or no metal, the most changed one is added, which is that within 4 Å whose 1s level the defect moves most, up or down. In, Ga and Zn count as bonded to O within 2.65, 2.35 and 2.5 Å, and to H within 2.45, 2.2 and 2.25, and H to O within 1.3.", "film's_making": "The film is modelled by 8 cubic, periodic and stoichiometric cells of 168 atoms, with no surface and no hydrogen of their own. A learned potential cooled each from a melt, at 30 K/ps from 1,900 to 700 K, at no pressure. Most compositions were cooled more slowly, but those like this one then tend to crystallise. r²SCAN relaxed the cells to zero pressure, though a cube keeps a shear stress of about 1 GPa, and aged them: it put a vacancy (neutral, and +2) or a proton at each O, or a hydride beside each metal atom, relaxed, undid that and relaxed again, and kept any form that was over 0.04 eV lower with no O–O or metal–metal bond. A wider search can still find lower ones. A sputtered or ALD film isn't made so, and its structure may differ.", "known_errors": "An initial-state shift can have the wrong sign beside a defect: in our first 450 or so defects, r²SCAN's hole added 0.4 to 1.0 eV at a hydroxyl, and took 0.3 to 1.0 eV from a metal with trapped electrons, 0.2 ± 0.1 from a hydride's metal and 0.1 ± 0.2 from an O beside a vacancy. Beside a charged defect that was alone, with no free carriers, the shifts would be roughly 0.2 eV higher for each positive charge and lower for each negative one, which can be 100% of them, and that isn't added. The few drawn atoms leave the zero of the shifts with a hole unsure by about 0.04 eV, or 8% of a shift of 0.5 eV. In five defects' cells, a cutoff of 600 eV or four k-points moved r²SCAN's shifts by at most 0.01 eV, or 2% of their mean size. Between gases, such shifts were within about 5% of those of PySCF with all electrons, though each metal had only two or three gases. No larger cell was tried, and no second code has repeated a film.", "lab_check": "Against hydroxyls' measured O 1s shifts in eight crystalline hydroxides and oxyhydroxides, r²SCAN's were 14% (0.16 eV) off on average, mostly too small, which passes our bar of 25%. LAK's and HSE06's were 12% off. In amorphous InGaZnO₄, ZnGa₂O₄ and ZnAl₂O₄, seven separations of O 1s from a metal's line, less the same in that metal's own oxide, were 92% (0.23 eV) off in r²SCAN, which misses that bar, though the sources themselves scatter by 0.1 to 0.3 eV. The shifts of metal–metal bonds in GaSe and InSe had the right sign and were 33% too small, but are too few for a test. No shift at a vacancy or a hydride was checked.", "series": "XPS shifts: oxygen vacancies in amorphous In–Zn oxide (In:Zn = 2:1)", "cell": {"name": "cell 4, site 144", "atoms_with_no_defect": "In48 Zn24 O96", "side_Å": 13.02, "film's_density_g/cm³": 6.48}, "charge": "0", "metals_about_the_vacant_site_in_the_perfect_film": "In3Zn", "atoms_within_4_Å_of_the_defect_or_described_below,_by_their_numbers_in_this_cell,_xyz_in_Å": "the vacant site: 0.00 0.00 0.00; In 40: 1.47 -0.11 0.74; Zn 69: -0.99 1.51 0.26; In 24: 0.56 -0.02 -1.97; O 111: -2.38 0.19 0.03; O 91: 0.26 -1.78 1.70; O 106: 0.68 -2.07 -1.40; O 165: -0.71 1.70 2.20; In 16: -0.76 -2.82 0.11; O 125: 2.74 0.51 -1.35; O 141: 0.10 2.01 -2.45; O 103: -1.29 -0.70 -2.90; O 112: 2.98 -1.58 0.86; O 153: -1.04 3.30 -0.39; O 107: 2.76 1.51 1.52; In 11: -3.15 -0.35 -1.84; In 21: 1.20 2.06 2.86; In 46: -0.63 -1.10 3.52", "about_this_form": ["In r²SCAN this form's highest filled level lies 0.3 to 0.7 eV under the conduction edge. ", "The film doesn't go back once this defect is undone, so its changes include a lasting rearrangement.", "In 21 gains under 0.2 e of Bader charge in our DFT code's r²SCAN, or a tenth of the two trapped electrons, so it isn't counted as sharing them."], "atoms": [{"line": "O 1s of atom 103", "is": "the most changed O within 4 Å", "neighbours_(and_how_many_O_each_metal_has)": "Zn at 2.06 Å (4 O), In at 2.17 Å (5 O), In at 2.18 Å (6 O), In at 2.18 Å (5 O)", "from_the_defect_Å": 3.25, "in_the_perfect_film": "Zn at 2.01 Å (5 O), In at 2.10 Å (6 O), In at 2.18 Å (6 O), In at 2.23 Å (6 O)", "moved_from_there_Å": 0.23, "initial-state_shift_in_r²SCAN_eV": 0.08, "of_which_the_change_from_the_perfect_film_eV": 0.53, "shift_with_the_hole_eV": {"r²SCAN": 0.04, "LAK": 0.03, "HSE06": 0.01}}, {"line": "In 3d of atom 40", "is": "a metal with a share of the trapped electrons", "neighbours": "O at 2.11, 2.21, 2.27 and 2.52 Å; nearest metal In at 2.86 Å", "from_the_defect_Å": 1.65, "in_the_perfect_film": "O at 2.12, 2.15, 2.16, 2.24 and 2.25 Å; nearest metal In at 3.23 Å", "moved_from_there_Å": 0.9, "s_electrons_gained_in_r²SCAN": 0.19, "initial-state_shift_in_r²SCAN_eV": 0.72, "of_which_the_change_from_the_perfect_film_eV": 0.52, "shift_with_the_hole_eV": {"r²SCAN": -0.06, "LAK": -0.06, "HSE06": -0.09}}, {"line": "In 3d of atom 21", "is": "a metal that gains s electrons but holds little of the trapped ones", "neighbours": "O at 2.02, 2.06, 2.13 and 2.14 Å; nearest metal In at 3.05 Å", "from_the_defect_Å": 3.73, "in_the_perfect_film": "O at 2.16, 2.18, 2.18, 2.21, 2.25 and 2.33 Å; nearest metal Zn at 3.05 Å", "moved_from_there_Å": 1.92, "s_electrons_gained_in_r²SCAN": 0.07, "initial-state_shift_in_r²SCAN_eV": 0.36, "of_which_the_change_from_the_perfect_film_eV": 0.27, "shift_with_the_hole_eV": {"r²SCAN": 0.23, "LAK": 0.21, "HSE06": 0.27}}], "other_atoms_within_4_Å": {"columns": "the atom (and its neighbours), its distance from the defect in Å, its initial-state shift in r²SCAN, and the change in that from the perfect film, in eV", "rows": ["Zn 69 (3 O, was 4 O) 1.82 0.38 0.52", "In 24 (5 O, was 6 O) 2.05 0.15 0.86", "O 111 (In2Zn, was In2Zn2) 2.38 -0.02 -0.03", "O 91 (In4) 2.48 0.66 0.40", "O 106 (In4) 2.59 -0.09 0.19", "O 165 (In2Zn) 2.86 0.18 0.34", "In 16 (5 O, was 6 O) 2.93 0.14 0.05", "O 125 (In4Zn, was In3Zn) 3.10 0.28 0.40", "O 141 (In3Zn) 3.17 0.27 0.32", "O 112 (In4) 3.48 0.24 0.12", "O 153 (InZn2, was In2Zn2) 3.48 -0.55 -0.28", "O 107 (In4) 3.49 0.33 0.03", "In 11 (5 O, was 6 O) 3.66 0.10 -0.08", "In 46 (5 O) 3.74 0.50 0.59"]}, "initial-state_shifts_in_r²SCAN_of_the_cell's_95_O": {"mean_change_from_the_perfect_film_of_the_10_within_4_Å_eV": 0.2, "greatest_eV": {"here": 0.79, "at_the_same_sites_in_the_perfect_film": 0.6}, "number_over_+0.8_eV": {"here": 0, "at_the_same_sites_in_the_perfect_film": 0}}, "mean_seconds_for_one_hole_on_16_vCPUs,_with_the_last_two_starting_from_r²SCAN's_orbitals": {"the start in PBEsol": 217, "r²SCAN": 465, "LAK": 568, "HSE06": 2252}, "run_times": ["r²SCAN ground state, with core levels and field gradients, in VASP, 2 runs (167 to 168 atoms): 669 to 707 s each on 16 vCPUs (AMD EPYC).", "single points with a core hole in r²SCAN, then LAK, then HSE06, in VASP, 3 runs (167 atoms): 3,371 to 3,693 s each on 16 vCPUs (AMD EPYC).", "LAK ground state, with core levels and field gradients, in VASP (167 atoms): 576 s on 16 vCPUs (Intel Xeon).", "HSE06 ground state, with core levels and field gradients, in VASP (167 atoms): 2,651 s on 16 vCPUs (AMD EPYC)."]}